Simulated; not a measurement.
{"formula": "NiWO(PO4)2", "space_group": "Pnma", "property": "magnetic ground state among collinear orders", "method": {"name": "r²SCAN+U (U = 2.4 eV on Ni and 3 eV on W)", "program": "dft", "known_error": "On oxides and halides with a U in our tests, it told rightly whether a magnet has a net moment or is an antiferromagnet in 158 of 184, missed measured ordered moments by 0.3 μB on average, and gave an order to 10 of 11 that really have none. Its competing phases and elements may have used any of our builds. Put on one zero, their energies agreed within 0.13 meV per atom in nine of ten, but about one magnetic run in fifty ended in another state."}, "notes": ["The moments are spins alone, and a site's is that within a sphere whose radius is about 0.4 of its atom's shortest bond.", "A label such as O5 counts that element's sites, in the structure's order.", "The values with spin–orbit coupling rest on a further run, with no atom moved and the spins started along c. All the others leave it out.", "In our tests on oxides of divalent Mn or Ni, the gap in r²SCAN with a U was mostly too narrow, by up to 1.8 eV."], "caution": "Some of these results are doubtful; see the notes after them.", "structure": {"cell": {"a": 13.904, "b": 6.336, "c": 7.818}, "sites": [["Ni", "4a", 0, 0, 0], ["W", "4c", 0.1273, 0.25, 0.356], ["P", "4c", 0.3203, 0.25, 0.3826], ["P", "4c", 0.4415, 0.25, 0.8432], ["O", "4c", 0.0255, 0.25, 0.5301], ["O", "4c", 0.0605, 0.25, 0.1633], ["O", "4c", 0.236, 0.25, 0.5207], ["O", "4c", 0.2446, 0.25, 0.2253], ["O", "4c", 0.4741, 0.25, 0.6597], ["O", "8d", 0.1211, 0.5549, 0.3795], ["O", "8d", 0.1237, 0.5482, 0.883]], "relaxed_in": "r²SCAN+U (U = 2.4 eV on Ni and 3 eV on W)", "starting_structure": "a calculated one from the Materials Project"}, "values": {"magnetic_order": "ferromagnetic", "kind_of_order_is_decided_in_this_method": false, "net_moment_μB_per_formula_unit": 2.0, "magnetisation_T": 0.14, "site_moments_μB": {"Ni": 1.71, "O5": 0.05}, "with_spin_orbit": {"sizes_of_spin_moments_μB": {"Ni": 1.71}, "net_spin_moment_μB_per_formula_unit": 2.0}, "without_it_on_the_same_k_points": {"sizes_of_spin_moments_μB": {"Ni": 1.71}, "net_spin_moment_μB_per_formula_unit": 2.0}, "list_of_orders": [{"order": "parallel spins", "energy_meV_per_magnetic_atom": 0}, {"order": "spins opposed in none of the Ni–Ni pairs at 3.17 Å, all at 7.82 Å and half at 7.98 Å", "energy_meV_per_magnetic_atom": 0.1}, {"order": "spins opposed in none of the Ni–Ni pairs at 3.17 Å, none at 7.82 Å and half at 7.98 Å", "energy_meV_per_magnetic_atom": 0.1}, {"order": "spins opposed in none of the Ni–Ni pairs at 3.17 Å, none at 7.82 Å and all at 7.98 Å", "energy_meV_per_magnetic_atom": 0.2}, {"order": "spins opposed in all of the Ni–Ni pairs at 3.17 Å, none at 7.82 Å and all at 7.98 Å", "energy_meV_per_magnetic_atom": 2.3}]}, "ground_state": {"method": "r²SCAN+U", "program": "dft", "energy_above_hull_meV_per_atom": 59}, "notes_on_the_results": {"notes": ["By their coarse meshes of k-points, the list's energies can be several meV off.", "The magnetic order is undecided, since the lowest states are too close to rank with confidence. One of them has opposed spins and no net moment, and the values are for another.", "This is the lowest state found from 14 collinear starts. The list's distances and energies, per Ni, are from rougher runs with fewer k-points, on the structure relaxed from parallel spins. With the full k-points, and relaxed only where that promised a gain, the best other state (spins opposed in none of the pairs at 3.17 Å, none at 7.82 Å and all at 7.98 Å) lies 0.2 meV per Ni higher. In the rougher runs, an opposed order at +2.3 meV per Ni has a gap in r²SCAN+U that is 0.19 eV wider than parallel spins'. The list leaves out further states, from +1.2 up."]}}